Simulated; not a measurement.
{"step": "Ni(tmeda)Cl2* + Al(CH3)2Cl* → Ni(tmeda)Cl* + Al(CH3)2Cl2*", "abbreviations": {"tmeda": "tetramethylethylenediamine, C6H16N2"}, "face": "Ni₂Al₃(10-11)", "about": "Part of a network of reactions for the thermal atomic layer deposition of Ni2Al3 on itself. The slab was cut from the crystal at rev-vdW-DF2's lattice (a = 4.023, c = 4.895 Å), and is 8.5 Å thick, with its lowest 56% of atoms held and Al outermost. In rev-vdW-DF2 it had the lowest surface energy of 27 endings of 9 low-index faces that aren't polar, each in its smallest cell, at chemical potentials midway between those of the film's equilibria with its two neighbouring solids. In rev-vdW-DF2's tests of this slab with Cl, CO and an adatom, a finer k-mesh than the energies' moved an energy of adsorption by up to 0.01 eV (0.9%), a wider cell (where the site was the same) by 0.01 eV (0.9%), and more held layers by 0.04 eV (2.9%), where the percentages are of those energies' mean size.", "method": "Plane-wave PAW DFT in our DFT code. rev-vdW-DF2 made the structures and vibrations, from starts that learned potentials proposed, and r²SCAN+rVV10, optB88-vdW and RPBE are single points on those structures. optB88-vdW is close kin to rev-vdW-DF2, so their agreement shows little, and RPBE has no dispersion, so it binds large fragments too weakly. A star marks what is adsorbed. Each fragment is alone in its cell on a clean face, where a film that grows is crowded and rough. Energies are electronic, with no zero-point energy unless they say so. The slab is Al96Ni48, with its lowest 80 atoms held, in a cell of 1.93 nm² by 27.5 Å, with a dipole correction. Its k-mesh is 2×2 shifted for structures and 3×3 for energies, which are extrapolated from a Gaussian smearing of 0.2 eV. Each energy had a search for lower electronic states. rev-vdW-DF2's also tested for a magnet, and the other methods have spin only where it found one. Wavenumbers are with the slab held still, so by the reduced mass the stretch of a bond to one of its atoms is too low, by up to about half where that atom is much the lighter. Reactants and products are each at their lowest found, and apart, from runs that aren't among those timed here. For a metal complex that any cycle doses, a whole silane, H2, O2, O3 and N2O, that is only among the forms in which it lands from the gas. Atoms count as bonded within 1.22 times the sum of their covalent radii plus 0.1 Å, and hollows of different stacking aren't told apart.", "search": "The learned potential PET-MAD began 18 scans and 40 guesses with the bonds half made, and refined the lowest, which it also tried at 24 other places. Another learned potential climbed from 32 copies of the lowest tops. DFT tried 1 of the lowest paths, and a lower one may exist. Moves between sites and conformers are taken to be faster than the step. One calculator jumped between all these structures, which is the likely cause of any warning on its trajectory's energy.", "known_errors": ["Against 15 barriers of small molecules on Ru, Rh, Ir and NiAl, derived from measurements (three are those of functionals that match molecular beams, one of them RPBE), the mean absolute error was 0.41 eV (46% of the mean size) in rev-vdW-DF2, 0.50 (55%) in r²SCAN+rVV10, 0.35 (39%) in optB88-vdW and 0.16 (18%) in RPBE. On average rev-vdW-DF2 put the 7 from the gas 0.56 eV (77%) too low, the 5 splittings on the surface 0.29 eV (31%) too low and the 3 recombinations 0.28 eV (22%) too high. In rev-vdW-DF2, 29 differences between them of over 0.2 eV (0.87 on average) were 58% off, and 86% had the right sign. So rev-vdW-DF2 missed our pass mark (0.2 eV and 25%, with differences under 50% off and 85% right in sign). RPBE met it. Trends between faces are barely tested. No measured case had a halogen, a precursor or a large ligand, or was on Mo or a silicide.", "In all 26 whole reactions that were checked against tabulated enthalpies (of metal halides, carbonyls and RuO₄), all four methods put the way from the gaseous precursor to the film too far uphill, by a mean 1.6 to 1.9 eV a molecule (47% to 57% of the mean size). Their spread doesn't show this error, and how it's shared among the steps is unknown.", "A random 162 steps were searched again on PET-MAD alone, about three times as hard and from another seed. In rev-vdW-DF2 its top was over 0.1 eV lower (about 14% of a typical barrier) in 24, and that much higher in 11. Only 10 of the lower ones were converged saddles that lead to the products, and those were at most 0.5 eV lower.", "As a test of the program alone, VASP made r²SCAN+rVV10 single points on the same structures for 1099 steps of smaller fragments without spin. Its barriers differed from our DFT code's by a mean 0.004 eV (0.6% of their mean size), and by at most 0.03."], "outcome": "On the lowest proposed path DFT couldn't converge this step's saddle, so the barrier is only an estimate, which may be too high or too low. The top is no stationary point: DFT relaxed it with its reacting coordinates held where PET-MAD's path was highest, and with springs on any other bond within the adsorbate that was about to part. ", "reaction_energy_eV": {"rev-vdW-DF2": -0.29, "r²SCAN+rVV10": -0.3, "optB88-vdW": -0.33, "RPBE": -0.58, "range": "0.29 eV, 77% of their mean size (0.04 eV without RPBE)", "signs": "agree"}, "in_rev-vdW-DF2": {"apart": {"Ni(tmeda)Cl2*": "Ni to 4 Al; N to 1 Al; Cl to 1 Al (×2)", "Al(CH3)2Cl*": "Al to 2 Al; C to 1 Al; Cl to 1 Al", "Al(CH3)2Cl2*": "Cl to 1 Al (×2)", "Ni(tmeda)Cl*": "Ni to 4 Al; N to 1 Al; Cl to 1 Al"}, "at_the_top": {"bonds_to_the_slab_Å": {"Ni1–Al(s)": [2.32, 2.39, 2.48, 2.54], "N17–Al(s)": [2.28], "Cl26–Al(s)": [2.32], "Cl27–Al(s)": [2.41], "Al28–Al(s)": [2.58, 2.84], "C33–Al(s)": [2.28], "Cl37–Al(s)": [2.36]}, "own_bonds_Å": {"Ni1–N6": 2.14, "C2–N6": 1.48, "N6–C7": 1.48, "N6–C11": 1.49, "C11–C14": 1.52, "C14–N17": 1.5, "N17–C18": 1.48, "N17–C22": 1.49, "Ni1–Cl26": 2.41, "Al28–C29": 1.97, "Al28–C33": 2.14, "Al28–Cl37": 2.48}, "bader_charge_e": -3.87, "bader_charges_e": {"Ni1": -1.2, "C2": 0.29, "N6": -0.92, "C7": 0.29, "C11": 0.29, "C14": 0.26, "N17": -1.08, "C18": 0.28, "C22": 0.28, "Cl26": -0.77, "Cl27": -0.81, "Al28": 1.4, "C29": -0.68, "C33": -0.88, "Cl37": -0.89}, "work_function_eV": {"clean": 3.88, "with_it": 3.37}, "largest_move_of_a_slab_atom_Å": 0.35, "wavenumbers_cm-1": "9 43 65 65 68 70 78 80 91 106 120 122 131 132 145 162 166 168 171 185 187 189 206 212 217 223 225 237 244 254 283 288 292 302 315 328 342 409 436 443 464 489 512 518 612 651 655 674 782 804 847 957 970 994 1005 1049 1058 1076 1087 1119 1130 1167 1170 1174 1202 1214 1221 1254 1309 1330 1365 1370 1379 1384 1392 1398 1401 1410 1412 1417 1422 1424 1428 1431 1441 1445 1448 1449 1462 2858 2876 2879 2889 2895 2899 2906 2916 2922 2922 2973 2983 2987 2996 3001 3010 3015 3019 3023 3027 3031 3058"}}, "notes": ["Whatever has over nine atoms other than H is in a wider cell than the rest. Each energy is taken against its own cell's clean slab.", "Past the top further bonds part, to give Ni(tmeda)Cl* + Al(CH3)2Cl* + Cl*, so the path doesn't end at the equation's products, and any backward rate follows only from detailed balance."], "run_times": ["a search for a fragment's poses with the learned potential PET-MAD (171 atoms): 2,058 s on 16 vCPUs (Intel Xeon).", "a search for a step's saddles with the learned potential PET-MAD (181 atoms): 4,475 s on 16 vCPUs (Intel Xeon).", "rev-vdW-DF2 search for a saddle and its ends in our DFT code, with the learned potential PET-MAD choosing the steps, 2 runs (181 atoms): 3,077 to 6,177 s each on 16 vCPUs (AMD EPYC, Intel Xeon).", "rev-vdW-DF2 relaxation of a slab in our DFT code (144 atoms): 128 s on 16 vCPUs (Intel Xeon).", "rev-vdW-DF2 single point on a slab in our DFT code, with a search for lower electronic states, 2 runs (144 atoms): 99 to 707 s each on 16 vCPUs (AMD EPYC, Intel Xeon).", "r²SCAN+rVV10 single point on a slab in our DFT code, with a search for lower electronic states, 2 runs (144 to 181 atoms): 357 to 380 s each on 16 vCPUs (AMD EPYC, Intel Xeon).", "optB88-vdW single point on a slab in our DFT code, with a search for lower electronic states, 2 runs (144 to 181 atoms): 102 to 164 s each on 16 vCPUs (AMD EPYC).", "RPBE single point on a slab in our DFT code, with a search for lower electronic states, 2 runs (144 to 181 atoms): 76 to 90 s each on 16 vCPUs (AMD EPYC).", "searches for saddles and their ends with a learned potential, and not DFT (181 atoms): 41 s on one shared H100.", "a run of our DFT code that needed more memory (181 atoms): 639 s on 16 vCPUs (Intel Xeon).", "rev-vdW-DF2 single point on a slab in our DFT code, with a search for lower electronic states (181 atoms): 431 s on 32 vCPUs (AMD EPYC).", "rev-vdW-DF2 force constants of an adsorbate by finite differences in our DFT code, 7 runs (181 atoms): 893 to 2,205 s each on 16 vCPUs (AMD EPYC, Intel Xeon)."]}